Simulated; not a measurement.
{"formula": "BiInSe2", "space_group": "R3m", "property": "lattice thermal conductivity", "of": {"temperature_K": 300}, "method": {"name": "the phonons' Boltzmann equation with three-phonon, four-phonon and isotope scattering, and wave-like tunnelling between branches, on forces from r²SCAN+rVV10", "program": "The DFT code, phono3py 4.13 and FourPhonon 1.3, with our own scripts for the force constants", "known_error": "In our test of r²SCAN near 300 K on 7 crystals with such strongly damped phonons, it was typically a factor of 1.4 from the measured value, and mostly too low."}, "notes": ["The crystal is taken as perfectly ordered, and any mixing of its elements on one kind of site, as in a solid solution, would usually lower the conductivity, and greatly if their masses differ widely.", "The conductivity is a mean over directions, for the perfect lattice as it is at 0 K, whether or not that survives to this temperature.", "The force constants were fitted to the forces in 150 randomly displaced supercells, with Born charges found by perturbation theory with r²SCAN.", "The strongest bonds set the cubic forces' share, which says little of a loosely held atom.", "The carriers' medians are weighted by the heat that each mode carries, and that of the free path needn't be the product of the other two. These medians follow whichever modes still carry the heat, so more scattering can raise them.", "The carriers' speed along a direction is only its part that way, and the figures that name no direction are of the mean.", "Branches are counted from the lowest at each wavevector.", "The phonons' mesh has 3,969 wavevectors, and a listed mode's share of the heat is that of all its equivalent wavevectors together. The modes nearest Γ also stand for the longer waves that the mesh misses, so their shares, and those of the lowest frequencies, depend on the mesh.", "Tunnelling between branches is in the conductivity, and is left out of the shares of the heat and of the medians.", "An element's sites are numbered in the order in which the structure lists them.", "Wavevectors q are in the reciprocal axes of the conventional cell.", "The vibrations are calculated without spin–orbit coupling, which can shift them with such heavy atoms.", "The remaining notes are on the crystal's structure and ground state.", "The ground state's two gaps alone don't show whether spin–orbit coupling has inverted the bands.", "Without spin–orbit coupling, the gap in r²SCAN+rVV10 of a compound of Pb, Bi or Po can be far wider than the real one, as it is in PbTe and Bi₂Te₃.", "With spin–orbit coupling a gap in r²SCAN+rVV10 is usually too narrow, unless the bands are inverted, so it needn't be nearer the real one than the gap without."], "caution": "Some of these results are doubtful; see the notes after them.", "structure": {"cell": {"a": 4.157, "c": 23.44}, "sites": [["Bi", "3a", 0, 0, 0], ["In", "3a", 0, 0, 0.1759], ["Se", "3a", 0, 0, 0.4023], ["Se", "3a", 0, 0, 0.5879]], "relaxed_in": "r²SCAN+rVV10", "starting_structure": "a calculated one from the Alexandria database"}, "values": {"conductivity_W_per_m_K": 0.98, "conductivity_by_axis_W_per_m_K": {"a": 1.2, "b": 1.2, "c": 0.5}, "isotopically_pure_conductivity_W_per_m_K": 0.98, "conductivity_in_100_nm_grains_W_per_m_K": 0.78, "conductivity_by_axis_within_one_100_nm_grain_W_per_m_K": {"a": 0.97, "b": 0.97, "c": 0.4}, "frequency_below_which_heat_is_carried_in_100_nm_grains_cm-1": {"50%": 33, "90%": 97}, "percent_of_heat_by_the_lowest_three_branches_in_100_nm_grains": 79, "lattice_thermal_diffusivity_mm2_per_s": 0.7, "isochoric_heat_capacity_MJ_per_m3_K": 1.39, "heat_carriers": {"median_free_path_nm": 12, "median_speed_km_per_s": 1.3, "median_lifetime_ps": 9.4, "percent_of_heat_capacity_that_carries_half_the_heat": 1.5}, "heat_carriers_along_the_best_direction": {"median_speed_km_per_s": 1.0, "median_lifetime_ps": 8.6, "percent_of_heat_capacity_that_carries_half_the_heat": 1.1}, "heat_carriers_along_the_worst_direction": {"median_speed_km_per_s": 0.83, "median_lifetime_ps": 15, "percent_of_heat_capacity_that_carries_half_the_heat": 0.33}, "frequency_below_which_heat_is_carried_cm-1": {"50%": 27, "90%": 81}, "percent_of_heat_by_frequency_cm-1": {"0 to 20": 35, "20 to 40": 40, "40 to 60": 11, "60 to 80": 4, "80 to 100": 3, "100 to 120": 5, "over 120": 2}, "percent_of_heat_by_branch": {"1": 20, "2": 37, "3": 26, "4": 1, "5": 5, "6": 1, "7 to 12": 10}, "modes_that_carry_the_most_heat": [{"branch": 3, "at": "q = (1/21, 0, 0)", "equivalent_wavevectors": 6, "frequency_cm-1": 13, "speed_km_per_s": 2.9, "lifetime_ps": 68, "percent_of_heat": 6.1}, {"branch": 2, "at": "q = (1/21, 0, 0)", "equivalent_wavevectors": 6, "frequency_cm-1": 6, "speed_km_per_s": 1.4, "lifetime_ps": 210, "percent_of_heat": 4.3}, {"branch": 3, "at": "q = (1/21, 1/21, 0)", "equivalent_wavevectors": 6, "frequency_cm-1": 22, "speed_km_per_s": 2.7, "lifetime_ps": 34, "percent_of_heat": 2.1}, {"branch": 1, "at": "q = (1/21, 0, 0)", "equivalent_wavevectors": 6, "frequency_cm-1": 6, "speed_km_per_s": 1.4, "lifetime_ps": 94, "percent_of_heat": 1.9}, {"branch": 2, "at": "q = (1/21, 0, 1/3)", "equivalent_wavevectors": 6, "frequency_cm-1": 10, "speed_km_per_s": 1.5, "lifetime_ps": 85, "percent_of_heat": 1.9}, {"branch": 2, "at": "q = (0, 1/21, 1/3)", "equivalent_wavevectors": 6, "frequency_cm-1": 10, "speed_km_per_s": 1.5, "lifetime_ps": 81, "percent_of_heat": 1.8}, {"branch": 1, "at": "q = (0, 1/21, 1/3)", "equivalent_wavevectors": 6, "frequency_cm-1": 8, "speed_km_per_s": 1.3, "lifetime_ps": 82, "percent_of_heat": 1.4}, {"branch": 3, "at": "q = (1/21, 1/21, 1/3)", "equivalent_wavevectors": 12, "frequency_cm-1": 24, "speed_km_per_s": 2.4, "lifetime_ps": 15, "percent_of_heat": 1.4}], "heat_capacity_weighted_anharmonic_linewidth_percent_of_frequency": 5.8, "cubic_forces_at_classical_thermal_displacements_percent_of_harmonic": 25, "four_phonon_percent_of_heat_carrying_phonons_scattering": 11, "tunnelling_percent_of_conductivity": 12}, "ground_state": {"method": "r²SCAN+rVV10", "program": "dft", "energy_above_hull_meV_per_atom": 115, "magnetic_order": "none"}, "notes_on_the_results": {"notes": ["The conductivity would be 12% higher without four-phonon scattering, and 2% lower in the relaxation-time approximation.", "Our own correction for the longest sound waves, which phono3py's mesh samples poorly, gives 8% of the conductivity.", "The grains' walls are taken to scatter every phonon. The conductivity in grains includes 0.12 W/(m K) of tunnelling, which was calculated again with the walls' scattering added to the modes' widths. The values by axis within one grain include tunnelling.", "Tunnelling isn't calculated again for the mean values without four-phonon scattering and with one isotope of each element, but is held at 0.12 W/(m K).", "By the fitted force constants, the lowest optical mode at Γ is 49 cm⁻¹, moving the atoms mostly perpendicular to c, with 65% of its kinetic energy on In and 32% on Bi; and the lowest mode of the waves that double the cell, at q = (0, 0, 3/2), is 18 cm⁻¹, moving the atoms mostly perpendicular to c, with 51% of its kinetic energy on Bi, 29% on Se (15% on Se1 and 14% on Se2) and 20% on In. Under 40 cm⁻¹ the fit can be off by tens of cm⁻¹, and can hide a weak instability. A mode can be low because its atoms are heavy, so these shares needn't show which atom is held most loosely.", "At 300 K its phonons are strongly damped. Heat then also shifts their frequencies, which is left out, and can change the value by a third or more.", "A separate calculation of its harmonic spectrum, by frozen waves, found no imaginary mode at its own wavevectors.", "The remaining notes are on the crystal's structure and ground state.", "Another structure of this formula, one built by analogy with a form of TlBiSe₂, in space group R-3m, lies 26 meV per atom below the crystal."]}, "run_times": {"this_property": ["Drawing of randomly displaced supercells: 1 s on 4 vCPUs (AMD EPYC).", "r²SCAN+rVV10 single point, 72 runs: from 9 s (32 atoms, 6 k-points) to 30 s (32 atoms, 24 k-points) on 16 vCPUs (AMD EPYC), summing to 16 min.", "r²SCAN+rVV10 single point, 82 runs: from 11 s (16 atoms, 2×2×2 k-mesh) to 33 s (24 atoms, 9 k-points) on 4 vCPUs (AMD EPYC), summing to 31 min.", "r²SCAN DFPT permittivity and Born charges with their ground state (4 atoms, 392 k-points, further k-points of its own for the field's response): 32 s on 16 vCPUs (AMD EPYC).", "phono3py and FourPhonon, phonon Boltzmann transport with three-phonon scattering and randomly sampled four-phonon processes, after a fit of force constants to given forces (4 atoms, 3,969 three-phonon q-points): 6.5 min on 16 vCPUs (AMD EPYC).", "Together these used 8.3 vCPU-hours."]}}